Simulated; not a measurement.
{"formula": "Rh2CuSn", "space_group": "Fm-3m", "property": "relaxed structure and ground state", "method": {"name": "optB88-vdW", "program": "VASP 6.6.1", "in_general": "The crystal is relaxed with density functional theory in VASP, a plane-wave PAW code, using optB88-vdW, a nonlocal van der Waals functional, with spin. DFT starts from a learned potential's guess (PET-MAD or PET-OMat) where that lies near the starting structure, and from the starting structure too where the guess goes far. A few collinear magnetic orders are tried wherever a moment survives, and the relaxation keeps the starting symmetry unless such an order lowers it. All this is at 0 K, for perfectly ordered crystals, without zero-point energy, spin–orbit coupling or a Hubbard U. VASP gives the energies, forces and stresses, and our own optimiser moves the atoms and the cell, with the stress corrected for the finite cutoff."}, "structure": {"cell": {"a": 6.214}, "sites": [["Rh", "8c", 0.25, 0.25, 0.25], ["Cu", "4a", 0, 0, 0], ["Sn", "4b", 0.5, 0.5, 0.5]], "relaxed_in": "optB88-vdW", "starting_structure": "a measured one from the Crystallography Open Database", "before_relaxation": {"space_group": "Fm-3m", "cell": {"a": 6.146}, "sites": [["Rh", "8c", 0.25, 0.25, 0.25], ["Cu", "4a", 0, 0, 0], ["Sn", "4b", 0.5, 0.5, 0.5]]}}, "values": {"volume_Å3_per_atom": 15.0, "density_g_per_cm3": 10.74, "formation_energy_eV_per_atom": -0.311, "band_gap_eV": 0.0, "magnetic_order": "none"}, "measured": ["Measured at an unlisted temperature: a = 6.146 Å (Suits, Solid State Communications 18, 423, 1976; COD 1525353). The relaxed volume is 3.4% larger."], "notes_on_the_results": {"notes": ["Relaxed Rh₂CuSn: space group Fm-3m, 4 atoms in the primitive cell, 15.00 Å³ per atom, 10.74 g/cm³", "Neighbours: Rh has 4 Cu at 2.69 Å, 4 Sn at 2.69 Å and 6 Rh at 3.11 Å. Cu has 8 Rh at 2.69 Å and 6 Sn at 3.11 Å. Sn has 8 Rh at 2.69 Å and 6 Cu at 3.11 Å.", "Formation energy: −0.311 eV per atom, from fcc Rh (space group Fm-3m), fcc Cu (space group Fm-3m) and grey Sn (space group Fd-3m).", "Magnetism: no moments. No lower state came from starting with parallel spins.", "Band gap (optB88-vdW): none, so it is a metal. The density of states at the Fermi level, averaged over about 0.1 eV, is 0.42 per eV per atom."]}, "run_times": {"this_calculation": ["VASP, optB88-vdW single point, 3 runs (4 atoms, light settings): from 17 s (7×7×7 k-mesh) to 42 s (7×7×7 k-mesh, spin-polarised) on 16 vCPUs, summing to 83 s.", "The learned potential PET-OMat, finite-difference Hessian to precondition DFT's relaxation, 2 runs (4 atoms): 8 s each on 4 vCPUs (Intel Xeon).", "VASP, optB88-vdW relaxation, 2 runs (4 atoms, 3 steps): 51 s (7×7×7 k-mesh) and 2.6 min (12×12×12 k-mesh) on 16 vCPUs.", "VASP, optB88-vdW single point with band energies (4 atoms, 9×9×9 k-mesh, bands at 72 k-points): 39 s on 16 vCPUs (AMD EPYC).", "Together these used 89 vCPU-minutes."]}}